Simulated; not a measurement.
{"material": "amorphous Sn₇₉Ge₁₆Ga₅ oxide", "nominal_atomic_percent": {"Ga": 1.68, "Ge": 5.38, "O": 66.39, "Sn": 26.55}, "how_its_cells_were_made": "The learned potential PET-MAD-S 1.6 cooled 6 melts of about 99 atoms (starting temperature 3200 to 3600 K) at 70 to 80 K/ps, with its pressure corrected to DFT's, to 45% of their starting temperature, and then to 300 K in a few ps. VASP, in r²SCAN+rVV10 without spin, then relaxed each glass's atoms and volume at 0 K. Springs kept the hot anions from pairing. So fast a quench leaves more disorder than a real glass has, and the composition may really crystallise or unmix.", "cell": "Number 5 of 6. One cell's values scatter about the glass's.", "atoms_in_the_cell": {"Ga": 2, "Ge": 6, "O": 67, "Sn": 26}, "structure": {"method": "A learned potential's quench, last relaxed in r²SCAN+rVV10 by our DFT code.", "cubic_cell_side_angstrom": 10.872, "positions_angstrom": {"Ga": [[6.23, 4.61, 10.01], [10.16, 5.54, 10.29]], "Ge": [[2.48, 3.01, 8.99], [7.7, 7.25, 8.96], [1.97, 10.8, 9.09], [9.08, 10.25, 6.23], [6.09, 6.2, 3.67], [6.26, 10.0, 1.94]], "O": [[5.36, 9.66, 3.62], [9.41, 7.07, 4.25], [9.77, 5.41, 1.16], [4.96, 3.84, 2.42], [0.66, 6.7, 9.88], [2.71, 9.0, 2.3], [6.53, 8.36, 1.42], [3.89, 2.42, 10.47], [3.66, 5.87, 7.65], [8.6, 10.84, 7.84], [10.44, 3.79, 9.63], [5.95, 0.02, 6.63], [4.77, 5.07, 0.15], [9.65, 4.37, 3.42], [6.28, 4.38, 8.26], [10.43, 10.32, 5.04], [1.07, 10.19, 7.63], [0.78, 9.54, 9.96], [9.78, 8.6, 6.83], [4.81, 8.13, 6.63], [8.86, 5.75, 9.02], [0.77, 6.98, 2.92], [1.49, 4.03, 7.75], [2.45, 4.42, 10.1], [9.05, 0.46, 10.59], [1.11, 3.44, 1.33], [6.48, 1.12, 9.1], [8.49, 1.26, 5.73], [2.01, 7.76, 8.04], [2.19, 1.49, 6.19], [10.48, 9.42, 2.19], [10.54, 6.15, 7.05], [4.8, 0.19, 1.67], [3.87, 2.78, 7.87], [4.75, 6.84, 2.65], [3.71, 0.14, 8.46], [7.42, 2.99, 3.55], [7.73, 10.74, 2.56], [3.62, 7.52, 10.65], [3.06, 1.94, 2.32], [5.9, 2.66, 6.26], [2.46, 5.48, 1.84], [10.66, 3.01, 6.13], [0.51, 0.71, 1.19], [2.87, 10.58, 10.72], [1.32, 3.7, 3.93], [9.1, 8.38, 9.5], [4.64, 1.36, 4.53], [3.68, 3.8, 5.43], [7.04, 5.72, 2.28], [6.8, 6.39, 10.27], [7.92, 9.48, 5.24], [5.84, 4.97, 4.93], [7.35, 7.05, 7.25], [10.16, 1.58, 3.49], [3.06, 6.35, 4.78], [1.73, 0.21, 3.69], [8.62, 2.72, 8.24], [3.49, 10.21, 5.52], [7.45, 3.64, 0.09], [1.42, 1.62, 9.21], [8.58, 4.55, 6.06], [6.78, 7.39, 4.67], [1.47, 8.51, 5.19], [6.58, 8.67, 9.09], [9.26, 2.48, 1.3], [6.42, 10.57, 0.15]], "Sn": [[9.95, 4.27, 7.64], [8.79, 6.65, 6.03], [0.47, 5.01, 2.46], [7.74, 10.15, 9.56], [8.98, 2.47, 10.18], [8.2, 4.15, 1.98], [5.35, 6.99, 0.65], [2.79, 7.08, 2.98], [2.66, 6.31, 9.41], [4.74, 0.62, 10.35], [0.04, 8.19, 8.46], [6.01, 9.13, 5.48], [10.68, 8.47, 3.96], [7.24, 1.55, 7.28], [4.9, 4.41, 6.93], [4.2, 1.03, 6.59], [5.43, 3.12, 4.15], [3.39, 3.71, 1.17], [3.02, 7.51, 6.34], [1.13, 1.97, 2.71], [1.77, 3.43, 5.85], [1.49, 10.52, 5.68], [9.44, 0.48, 1.86], [9.15, 2.92, 4.76], [1.36, 9.78, 1.02], [3.72, 0.06, 3.35]]}}, "density": {"method": "The volume that VASP's r²SCAN+rVV10 gave after the learned potential's quench.", "known_error": "It was 4% from the measured density (root mean square) in 45 oxide glasses and dense films.", "g_per_cm3": 6.12}, "thermal_conductivity": {"method": "Calculated by the harmonic theory of Allen and Feldman, in r²SCAN+rVV10 without spin, by our plane-wave PAW DFT code. That relaxed the cell's atoms again at its volume, to 0.003 eV/Å, and found its force constants by perturbation theory, at 500 eV and Γ. They were interpolated to 4×4×4 wavevectors, with the long-ranged forces of the Born charges. A mode's diffusivity sums its couplings to the others by the heat flux, and we gave that sum's delta function a Gaussian's standard deviation of 1.1 meV, which is four spacings of the lower half of the modes. The modes have Bose–Einstein statistics, and the structure is frozen at every temperature. Anharmonicity, the long free paths of sound waves, any electrons' heat and a film's interfaces are left out.", "known_error": "It usually reads low, and it failed its check on films. For about 55 bulk oxide glasses at room temperature, it gave a median 0.8 of the measured value, and 0.65 to 1.1 for eight in ten. About a quarter of those were measured as diffusivities, which we multiplied by our own heat capacities. For 19 oxide and nitride films the median was 0.8 too, but that range was 0.5 to 1.6, and it predicted the changes between one laboratory's films no better than assuming none. In–Zn and In–Ga–Zn oxides read 0.45 to 0.75, and no oxide of Hf or Zr could be checked. Other temperatures are nearly unchecked, and the cold values can be much lower still, as Si₃N₄'s was at 100 K.", "cautions": ["Some of these results are doubtful; see the notes after them."], "at_300_k_w_per_m_k": 0.763, "along_x_y_and_z_at_300_k_w_per_m_k": [0.733, 0.78, 0.775], "by_temperature_w_per_m_k": {"100 K": 0.42, "150 K": 0.554, "200 K": 0.649, "250 K": 0.715, "300 K": 0.763, "400 K": 0.822, "500 K": 0.855, "600 K": 0.875}, "notes_on_the_results": {"cautions": ["In this cell, some interpolated modes away from Γ are imaginary, and are left out."]}}, "dielectric_response": {"method": "Perturbation theory in r²SCAN+rVV10 by our DFT code, on a shifted 2×2×2 mesh, with the ions' part from the harmonic modes at Γ. One soft mode can dominate that part in a cell.", "known_error": "These weren't themselves checked against measurements. In 356 oxide cells both constants were a median 2% above those of a method in VASP, whose static constant erred by about 25% against measured oxides. That one was 1.6 to 1.8 times too high for five of nine films with much La or Zr, and only 0.4 to 0.6 of the four highest measured constants, those of Nb₂O₅, SrTa₂O₆, LaLuO₃ and a bismuth borate.", "electronic_dielectric_constant": 4.13, "static_dielectric_constant": 16.8, "mean_born_charges_e": {"Ga": 2.83, "Ge": 3.75, "O": -2.02, "Sn": 4.11}}, "run_times": ["r²SCAN+rVV10 relaxation, perturbation theory with a field and Allen–Feldman sums in our DFT code (101 atoms): 640 s on 16 vCPUs (AMD EPYC)."]}